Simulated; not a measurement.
{"formula": "FeCr2O4", "space_group": "Fd-3m", "property": "relaxed structure and ground state", "method": {"name": "r²SCAN+D3", "program": "dft", "in_general": "The crystal is relaxed with density functional theory in a plane-wave PAW code, using r²SCAN+D3, with spin. That is r²SCAN, a meta-GGA functional, with the D3(BJ) correction for dispersion forces. DFT starts from a learned potential's guess (PET-MAD or PET-OMat) where that lies near the starting structure, and from the starting structure too where the guess goes far. A few collinear magnetic orders are tried wherever a moment survives, and the relaxation keeps the starting symmetry unless such an order lowers it. All this is at 0 K, for perfectly ordered crystals, without zero-point energy, spin–orbit coupling or a Hubbard U. D3 adds an attraction between pairs of atoms, whose strength goes by their elements and their numbers of neighbours. It is used with Becke–Johnson damping and without its three-body term. D4 has one, but its pair terms differ too, since they depend on charges and have other fitted numbers. In the binding between layers, chains or molecules, that difference outweighed the triples in about half of 38 crystals that we compared. For some elements the pairs' strength can change abruptly with the number of neighbours, which put steps of up to 75 meV per atom in the energies of their measured crystals as we scaled the cells. Such steps turned up with Cr, Mn, Fe, Co, Ni, Ge, Mo, Tc, Ru, Pd, In, Sn, W, Re, Tl and Pb, though seldom with some of them."}, "notes": ["The dispersion term of r²SCAN+D3 can change abruptly with an atom's number of neighbours. As we scaled measured crystals' cells, this put steps of up to 53 meV per atom in the energies of some with Cr, and of up to 43 meV per atom in the energies of some with Fe. We didn't check this crystal or its elements' references for such a step. One could make its cell and energy wrong."], "caution": "Some of these results are doubtful; see the notes after them.", "values": {"volume_Å3_per_atom": 10.31, "density_g_per_cm3": 5.15, "formation_energy_eV_per_atom": -2.165, "band_gap_eV": 0.71, "least_direct_gap_eV": 0.73, "magnetic_order": "antiferromagnetic", "net_spin_moment_μB_per_formula_unit": 0.0, "largest_atomic_spin_moment_μB": 3.22}, "structure": {"origin_choice": 2, "cell": {"a": 8.328}, "sites": [["Fe", "8a", 0.125, 0.125, 0.125], ["Cr", "16d", 0.5, 0.5, 0.5], ["O", "32e", 0.2615, 0.2615, 0.2615]], "relaxed_in": "r²SCAN+D3", "starting_structure": "a measured one from the Crystallography Open Database", "before_relaxation": {"space_group": "Fd-3m", "origin_choice": 2, "cell": {"a": 8.376}, "sites": [["Fe", "8a", 0.125, 0.125, 0.125], ["Cr", "16d", 0.5, 0.5, 0.5], ["O", "32e", 0.2627, 0.2627, 0.2627]]}}, "measured": ["Measured at an unlisted temperature: a = 8.376 Å (Lenaz et al., Physics and Chemistry of Minerals, 2004; COD 9007325). The relaxed volume is 1.7% smaller. In the measured cell, the relaxed fractional coordinates put every atom within 0.02 Å of its measured place."], "notes_on_the_results": {"notes": ["Relaxed FeCr₂O₄: space group Fd-3m, 14 atoms in the primitive cell, 10.31 Å³ per atom, 5.15 g/cm³", "Neighbours: Fe has 4 O at 1.97 Å [FeO₄ tetrahedron]. Cr has 6 O at 1.99 Å [CrO₆ octahedron, angles 84 to 96°]. O has 1 Fe at 1.97 Å and 3 Cr at 1.99 Å. The shortest Cr–Cr distance is 2.94 Å, Fe–Cr 3.45 Å and Fe–Fe 3.61 Å.", "Formation energy: −2.165 eV per atom, from ferromagnetic bcc Fe (space group Im-3m), antiferromagnetic bcc Cr (space group Im-3m) and O₂ molecules.", "D3's coefficients for Fe aren't steady in this crystal. As its lengths go from 85% to 102%, their change moves D3's energy by 23 meV per atom, by the program s-dftd3. In our tests of HSE06+D3, crystals in which it moved by over 8 meV per atom typically came out 2% larger in volume than in r²SCAN+rVV10, and others 3% smaller. So this cell and its energy may be false.", "Magnetism: undecided, since the states that were compared may fill their orbitals differently. The results here are for the one that ends lowest, which is antiferromagnetic, with no net moment. Spins are opposed in half of the Cr–Cr pairs at 2.94 Å and in 7/12 of the Cr–Fe pairs at 3.45 Å. The spins form (110) layers 1.5 Å apart, two up and two down. The moments within atomic spheres, whose radii are about 0.4 of each atom's shortest bond and so grow with it, are Fe ±3.22; Cr ±2.42 and ±2.38; O ±0.05 μB.", "This is the lowest state found from 22 collinear starts. On the structure to which parallel spins first relaxed, rougher runs with fewer k-points give the states these energies in meV per Fe or Cr atom, by the share of pairs that are opposed: this order (half of Cr–Cr at 2.95 Å and half of Fe–Fe at 3.62 Å), −114; 7/12 of Cr–Cr at 2.95 Å and 1/4 of Fe–Fe at 3.62 Å, −113; 2/3 of Cr–Cr at 2.95 Å and half of Fe–Fe at 3.62 Å, −108; Cr opposed to Fe, −82; parallel, 0. With each relaxed and with the full k-points, this state lies 71 meV per Fe or Cr atom below parallel spins. The list leaves out further states, from −100 up. In the list, the states at −82 and 0 are metals.", "The starting symmetry leaves electrons in a partly filled degenerate level, which this order's lower symmetry splits. Parallel spins weren't found with it split alike, so the difference between the two isn't a coupling of spins alone, and isn't counted as one.", "This order strains the crystal by up to 1.6% and shifts atoms by up to 0.05 Å, which is averaged out in the structure above.", "Band gap (r²SCAN+D3): 0.71 eV, indirect. The least direct gap is 0.73 eV. That is in the zone of the magnetic cell, which is twice as large as the crystal's primitive cell and folds its bands."], "on_the_method": {"caveats": ["D3's coefficients for Fe aren't steady in this crystal. As its lengths go from 85% to 102%, their change moves D3's energy by 23 meV per atom, by the program s-dftd3. In our tests of HSE06+D3, crystals in which it moved by over 8 meV per atom typically came out 2% larger in volume than in r²SCAN+rVV10, and others 3% smaller. So this cell and its energy may be false.", "D3's coefficients change steeply with this crystal's size, which may have given it a false cell, energy, modulus or magnetic order."]}}, "run_times": {"this_calculation": ["r²SCAN+D3 single point, 21 runs: from 7 s (14 atoms, 5×5×5 k-mesh, light settings) to 84 s (14 atoms, 5×5×5 k-mesh, spin-polarised, light settings) on 4 vCPUs, summing to 13 min.", "r²SCAN+D3 single point, 10 runs (28 atoms, spin-polarised): from 14 s (64 k-points, light settings) to 97 s (150 k-points) on 16 vCPUs, summing to 6.7 min.", "r²SCAN+D3 relaxation, 5 runs (spin-polarised): from 23 s (14 atoms, 7×7×7 k-mesh, 5 steps) to 6.0 min (28 atoms, 64 k-points, 7 steps) on 16 vCPUs, summing to 13 min.", "r²SCAN+D3 single point with band energies, 3 runs (28 atoms, 150 k-points, spin-polarised): from 78 s (bands at 25 k-points) to 2.1 min (bands at 10 k-points) on 16 vCPUs (AMD EPYC), summing to 5.1 min.", "s-dftd3, D3 dispersion energies at several volumes (14 atoms): 1 s on 4 vCPUs (AMD EPYC).", "Together these used 7.5 vCPU-hours."]}}